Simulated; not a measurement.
{"film": "amorphous In–Ga–Zn oxide (In:Ga:Zn = 1:3:6)", "defect": "an oxygen vacancy", "method": "Plane-wave PAW DFT in VASP 6.6.1, with the potentials In_d, Ga_d_GW, Zn, O and H, at 450 eV, in a periodic amorphous cell of about 72 metal atoms, made self-consistent at the one k-point (¼, ¼, ¼). Each run begins with a rough one in PBEsol, which in a charged cell gives a BRMIX warning, as it starts from neutral atoms. Every run is a single point at a structure that r²SCAN relaxed in our DFT code, in a cell that a learned potential had quenched. A defect's structure is a minimum from a search about one site. It needn't be the lowest there, nor its charge the stable one. The cell has one defect for about 100 O, and a uniform background cancels any charge. Its O are matched to the perfect film's by the least movement, which also names any vacant site, and a distance from the defect is from the nearest of that site and its H. r²SCAN and LAK are meta-GGAs, and HSE06 is a screened hybrid. A quadrupole coupling, as NMR sees it, is C_Q = eQV_zz/h, where V_zz is the largest principal value in size of the electric field gradient at the nucleus, with the atoms at rest and no spin. η is that tensor's asymmetry, from 0 to 1, and near 1 the sign of C_Q means little. Q is 2.85783 for ²H, −25.58 for ¹⁷O, 772 for ¹¹⁵In, 107 for ⁷¹Ga and 122 for ⁶⁷Zn, in mb (Pyykkö, Mol. Phys. 116, 1328, 2018), the last good to 8%. The cores are frozen, so their polarisation is left out. The atoms described are any H, any hydroxyl's O, the nearest metal to any H on metal and, where electrons are trapped, the nearby metal or pair of metals whose spheres gain most s electrons in r²SCAN. Beside an H, those must also match the metals that hold the electrons in our DFT code. If that leaves no O or no metal, the most changed one is added, which is that within 4 Å whose 1s level the defect moves most, up or down. In, Ga and Zn count as bonded to O within 2.65, 2.35 and 2.5 Å, and to H within 2.45, 2.2 and 2.25, and H to O within 1.3.", "film's_making": "The film is modelled by 8 cubic, periodic and stoichiometric cells of 154 atoms, with no surface and no hydrogen of their own. A learned potential cooled each from a melt, at 10 K/ps from 1,900 to 700 K, at no pressure. r²SCAN relaxed the cells to zero pressure, though a cube keeps a shear stress of about 1 GPa, and aged them: it put a vacancy (neutral, and +2) or a proton at each O, or a hydride beside each metal atom, relaxed, undid that and relaxed again, and kept any form that was over 0.04 eV lower with no O–O or metal–metal bond. A wider search can still find lower ones. A sputtered or ALD film isn't made so, and its structure may differ.", "known_errors": "Against PySCF's r²SCAN with all electrons in 11 small molecules, the gradients at In, Ga and Zn were on average 10 to 12% too small with the usual potentials, and 2 to 4% with semicore ones, which free the next s and p shells. With either they were about 4% too small at O, and 3% too large at H. In four cells of amorphous InGaZnO₄, semicore potentials raised In's by 10%, Ga's by 9% and Zn's by 4%. No value here is corrected for that. In five defects' cells with the usual potentials, a cutoff of 600 eV or four k-points moved an element's in r²SCAN by under 1% on average. No larger cell was tried, and no second code has repeated a film.", "lab_check": "Against seven measured couplings of Zn, Ga and O in crystalline oxides and hydroxides, r²SCAN's median miss was 20%, which misses our bar of 15%, LAK's 20% and HSE06's 18%. r²SCAN's were 20 to 26% too small at three Ga, 43% at the one Zn, and up to 17% too large at three O. With semicore potentials, which we tried afterwards, its median miss was 18%. We found none at In or H, or in a film.", "series": "Quadrupole couplings: oxygen vacancies in amorphous In–Ga–Zn oxide (In:Ga:Zn = 1:3:6)", "cell": {"name": "cell 6, site 96", "atoms_with_no_defect": "In7 Ga21 Zn42 O84", "side_Å": 12.43, "film's_density_g/cm³": 5.44}, "charge": "+2", "metals_about_the_vacant_site_in_the_perfect_film": "In3Zn", "atoms_within_4_Å_of_the_defect_or_described_below,_by_their_numbers_in_this_cell,_xyz_in_Å": "the vacant site: 0.00 0.00 0.00; O 93: 0.13 1.64 -0.52; O 126: -0.57 -1.48 1.17; Zn 60: -2.15 -0.19 0.99; In 1: -0.39 0.66 -2.30; In 6: 1.31 -1.10 1.88; In 4: 2.21 1.42 -0.49; O 79: -0.60 -1.47 -2.30; O 145: -1.57 1.67 1.71; In 0: -0.79 -2.68 -0.60; O 100: 2.81 -0.23 0.79; Zn 30: -0.74 3.00 0.51; O 103: -2.68 -1.71 -0.34; O 101: 1.77 0.92 -2.55; O 106: -2.51 0.84 -2.13; O 77: 1.26 -3.40 -0.57; In 5: -0.79 1.02 3.50; Ga 18: -3.13 -0.89 -1.92; O 134: 0.73 -0.42 3.78", "about_this_form": ["The film doesn't go back once this defect is undone, so its changes include a lasting rearrangement."], "nuclei": [{"nucleus": "¹⁷O of atom 93", "is": "the most changed O within 4 Å", "neighbours_(and_how_many_O_each_metal_has)": "Zn at 1.91 Å (4 O), In at 2.09 Å (5 O), In at 2.10 Å (5 O)", "from_the_defect_Å": 1.72, "in_the_perfect_film": "Zn at 1.97 Å (4 O), Zn at 1.97 Å (4 O), In at 2.20 Å (6 O), In at 2.37 Å (6 O)", "moved_from_there_Å": 1.1, "in_the_perfect_film_in_r²SCAN": {"C_Q_MHz": -1.68, "η": 0.56}, "C_Q_MHz": {"r²SCAN": 5.04, "LAK": 4.65, "HSE06": 5.31}, "η": {"r²SCAN": 0.17, "LAK": 0.16, "HSE06": 0.17}}, {"nucleus": "¹¹⁵In of atom 6", "is": "the most changed metal within 4 Å", "neighbours": "O at 2.05, 2.05, 2.10 and 2.17 Å; nearest metal Ga at 3.22 Å", "from_the_defect_Å": 2.55, "in_the_perfect_film": "O at 2.12, 2.12, 2.12, 2.16 and 2.23 Å; nearest metal Ga at 3.24 Å", "moved_from_there_Å": 0.48, "in_the_perfect_film_in_r²SCAN": {"C_Q_MHz": 190, "η": 0.28}, "C_Q_MHz": {"r²SCAN": -235, "LAK": -233, "HSE06": -251}, "η": {"r²SCAN": 0.79, "LAK": 0.8, "HSE06": 0.8}}], "other_atoms_within_4_Å": {"columns": "the atom (and its neighbours), its distance from the defect in Å, C_Q in MHz in the perfect film in r²SCAN, the same here in r²SCAN, LAK and HSE06, and η here in r²SCAN", "rows": ["O 126 (In2Zn, was In2Zn2) 1.97 2.65 3.71 3.39 3.96 0.45", "Zn 60 (5 O) 2.37 28.2 36.4 37.4 36.6 0.32", "In 1 (5 O, was 6 O) 2.43 187 235 230 249 0.47", "In 4 (5 O, was 6 O) 2.67 -125 252 250 267 0.62", "O 79 (In2Zn, was In2GaZn) 2.80 2.53 3.64 3.31 3.89 0.06", "O 145 (InZn3) 2.85 -2.87 -2.14 -1.98 -2.31 0.25", "In 0 (5 O) 2.86 150 91 89 96 0.28", "O 100 (In2Zn2) 2.93 3.18 -4.30 -4.07 -4.47 0.94", "Zn 30 (4 O) 3.13 24.2 25.7 26.0 26.3 0.88", "O 103 (InGaZn2) 3.19 1.44 -1.34 -1.35 -1.39 0.57", "O 101 (In2Zn2) 3.24 3.38 2.60 2.43 2.71 0.58", "O 106 (InGaZn, was InGaZn2) 3.40 -2.42 4.87 4.59 5.09 0.23", "O 77 (InGaZn) 3.67 4.78 4.95 4.60 5.16 0.64", "In 5 (5 O) 3.73 -150 -178 -177 -190 0.83", "Ga 18 (4 O, was 5 O) 3.78 -22.4 20.5 20.6 21.2 0.39", "O 134 (In2Zn2) 3.87 -2.77 -2.95 -2.90 -3.03 0.77"]}, "run_times": ["r²SCAN ground state, with core levels and field gradients, in VASP, 2 runs (153 to 154 atoms): 434 to 597 s each on 16 vCPUs (AMD EPYC, Intel Xeon).", "LAK ground state, with core levels and field gradients, in VASP (153 atoms): 412 s on 16 vCPUs (Intel Xeon).", "HSE06 ground state, with core levels and field gradients, in VASP (153 atoms): 4,562 s on 16 vCPUs (Intel Xeon)."]}